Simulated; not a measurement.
{"title": "Diffusion of Re through Mo₂C, by Mo vacancies", "series": ["Guests in Mo₂C, on the Mo site", "Re in conducting carbides, on a metal's site"], "method": "Plane-wave PAW DFT in our DFT code, in a neutral periodic cell of the ideal crystal, of fixed size, at 0 K, with no zero-point energy or spin–orbit coupling. The learned potential PET-OMat-S 1.0 proposed starting structures, and gives none of the values. r²SCAN relaxed them with quicker settings: a 2×2×2 k-mesh, a smearing of 0.2 eV, coarser grids, larger cores for a host's late metals, and plane waves that fade out around 390 eV. r²SCAN's energies are single points at those structures, on a 6×6×5 mesh (interpolated from a coarser one) with that cutoff at 450 eV and a search for lower electronic and magnetic states, and are extrapolated from a smearing of 0.1 eV to none. PBEsol, RPBE and optB86b-vdW gave single points on the coarse mesh, with spin only where r²SCAN has moments and with those structures stretched to each one's own lattice, and take r²SCAN's correction for the mesh.", "search": "The potential found 59 forms and tried 185 paths between them. r²SCAN then made 22 relaxations, screened the saddles that could matter by single points, and made 20 climbing-image elastic bands, from bent starts. No saddle's vibrations were calculated. The search allows one vacancy, within 5.6 Å of the guest, and at most one host atom on a wrong site, so it leaves out clusters of vacancies. This is diffusion through the perfect lattice, while in a real film grain boundaries are often much faster.", "definitions": "The migration barrier is the highest saddle of the lowest path found on which the guest can travel without end, over the defect's lowest form. The pair has to travel as a whole, so the vacancy must also get round the guest, or leave it and come back. A binding energy is positive where the two attract. The activation energies are the highest saddle over the lone guest on its site, with and without the cost of making the vacancy, and hold at low temperature while few guests are paired. But where a vacancy costs less than the binding energy, most guests on these sites are paired in equilibrium, so the one with equilibrium vacancies counts from the pair, and equals the migration barrier. Clusters aren't allowed for. A guest that prefers another sort of site has to pay that difference too. A removed host atom goes to a reservoir at either of two limits. Each is where the host meets that pure element (body-centred cubic Mo; diamond) or, if that comes first, where the other element's vacancies cost nothing. Each method has its own limits, which are named as in r²SCAN. These are outer bounds, which ignore antisites, the host's other compounds and any that the guest would form. A relaxation volume is by how much the defect would swell the crystal at a fixed shape (which the bulk modulus also assumes), and directions are on the conventional cell's three axes.", "known_errors": "Against measurements, the main method's activation energies with equilibrium vacancies, taken at a pure element's chemical potential or midway between the two and not at these records' narrower limits, were 51% off on average (2.25 eV, and at worst 101% too high, for Mo in MoSi₂) for 10 cases in TiC, ZrC, NbC, NiAl, MoSi₂, TiSi₂, CoSi₂ and TiN, and 9 were too high. That misses our mark for the values. The other functionals erred alike. The cell's size and the search's limits explain a part. The rest, which wasn't tested, is probably that real samples are off stoichiometry, and diffuse by clusters of defects or along boundaries. So diffusion in a real film may be many decades faster. The barrier wasn't checked apart from the other terms. In tests, a final mesh 1.6 times as dense moved 9 barriers by 0.01 eV on average (0.4% of their size, and 0.03 eV at most), and 21 vacancies' formation energies by 0.03 eV on average (1.4% of their size, and 0.13 eV at most). Cells of twice the size moved 14 barriers by 0.09 eV on average (3.0% of their size, and 0.39 eV at most), and 12 vacancies' formation energies by 0.07 eV on average (2.3% of their size, and 0.29 eV at most). VASP in our DFT code's place moved 7 barriers by 0.01 eV on average (0.3% of their size, and 0.02 eV at most), and 4 vacancies' formation energies by 0.01 eV on average (0.3% of their size, and 0.02 eV at most). The search can miss a lower path or form. Of 53 routes that a test searched again, twice as hard and with other potentials, 4 ended with a saddle or a resting form over 0.1 eV lower, and 2 with one that much higher, by up to 23% of the barrier. Binding energies are less sure in proportion. The denser mesh moved 7 of them by 0.03 eV on average (9% of their size, and 0.06 eV at most), and the larger cells moved 10 by 0.04 eV (10%, and 0.14 eV at most).", "host": {"name": "Mo₂C", "structure": "anti-α-PbO₂ type", "space_group": "Pbcn (60)", "r²SCAN lattice constants, Å": [4.725, 6.052, 5.209], "r²SCAN bulk modulus, GPa": 308, "supercell": "144 sites, at least 12.05 Å from their images", "formation energy, eV per atom": {"r²SCAN": -0.17, "PBEsol": -0.2, "RPBE": -0.18, "optB86b-vdW": -0.19}, "r²SCAN mean Bader charges, e": {"Mo": 0.8, "C": -1.61}, "r²SCAN chemical potentials, in eV from the pure elements'": {"Mo-rich": {"Mo": 0.0, "C": -0.51}, "C-rich": {"Mo": -0.25, "C": 0.0}}}, "values": {"migration barrier, eV": {"r²SCAN": 2.75, "PBEsol": 2.9, "RPBE": 2.72, "optB86b-vdW": 2.77}, "vacancy's formation energy, eV": {"against pure Mo": {"r²SCAN": 2.52, "PBEsol": 2.93, "RPBE": 2.46, "optB86b-vdW": 2.77}, "Mo-rich": {"r²SCAN": 2.52, "PBEsol": 2.93, "RPBE": 2.46, "optB86b-vdW": 2.77}, "C-rich": {"r²SCAN": 2.27, "PBEsol": 2.63, "RPBE": 2.19, "optB86b-vdW": 2.49}}, "activation energy with equilibrium vacancies, eV": {"Mo-rich": {"r²SCAN": 5.06, "PBEsol": 5.6, "RPBE": 4.96, "optB86b-vdW": 5.32}, "C-rich": {"r²SCAN": 4.8, "PBEsol": 5.3, "RPBE": 4.68, "optB86b-vdW": 5.04}}, "binding energy of the lowest pair, eV": {"r²SCAN": 0.22, "PBEsol": 0.23, "RPBE": 0.22, "optB86b-vdW": 0.22}, "activation energy at a fixed concentration of vacancies, eV": {"r²SCAN": 2.53, "PBEsol": 2.67, "RPBE": 2.5, "optB86b-vdW": 2.55}, "r²SCAN binding energy of a pair 5.58 Å apart, partly with the quicker settings, eV": 0.0, "the path's highest hop that moves the guest": {"in which": "the guest moves 2.92 Å", "its top over the lowest pair, eV": {"r²SCAN": 2.75, "PBEsol": 2.9, "RPBE": 2.72, "optB86b-vdW": 2.77}}, "directions": "That barrier is for travel within the (0 1 0) plane or any equivalent. A vacancy that goes further than 5.6 Å from the guest wasn't tried, and might open more directions at that barrier.", "migration barrier in all three dimensions (an upper bound), eV": {"r²SCAN": 3.21, "PBEsol": 3.32, "RPBE": 3.15, "optB86b-vdW": 3.13}, "agreement": "r²SCAN, PBEsol, RPBE and optB86b-vdW put the migration barrier from 2.72 to 2.90 eV, a spread of 7% of r²SCAN's value."}, "rates": {"about": "Each is log₁₀ of a rate in s⁻¹, as ν exp(−E/kT) with that functional's energy. ν is 2.8 THz, the frequency in a sine-shaped well of the limiting hop's r²SCAN height, length and mass. That leaves out the entropy and the number of equivalent hops, which can add two or more decades, and an error of 0.1 eV is 0.75 decades at 400 °C.", "one pair's passages over the highest saddle": {"100 °C": {"r²SCAN": -24.8, "PBEsol": -26.8, "RPBE": -24.2, "optB86b-vdW": -25.0}, "400 °C": {"r²SCAN": -8.2, "PBEsol": -9.3, "RPBE": -7.9, "optB86b-vdW": -8.3}, "800 °C": {"r²SCAN": -0.5, "PBEsol": -1.2, "RPBE": -0.3, "optB86b-vdW": -0.6}}}, "the lowest form, in r²SCAN": {"form": "The guest is on a site of Mo, 0.08 Å from its centre. Empty site: Mo (2.9 Å from the guest).", "guest's nearest atoms' distances, Å": {"C": [2.05, 2.06, 2.11]}, "guest's Bader charge, e": 0.38, "guest's Bader volume, Å³": 16.0, "guest's moment, μB": 0.0, "relaxation volume, Å³": -5.5, "atoms around the guest (x y z from it, Å)": "C -1.16 0.03 1.69; C -1.18 1.47 -0.83; C 1.19 -1.52 -0.85; Mo -2.27 -1.56 0.84; Mo -2.32 0.03 -1.76; Mo 2.40 1.45 0.83; Mo 0.09 1.43 -2.57; Mo 0.12 1.37 2.61; Mo 0.02 2.97 -0.02; Mo 2.39 -0.02 -1.76; Mo 2.43 -1.56 0.83; Mo 0.03 -1.56 -2.59; Mo 0.01 -3.03 0.02; Mo 0.04 -1.58 2.60"}, "the highest saddle, in r²SCAN": {"on a hop in which": "the guest moves 2.92 Å", "guest's nearest atoms' distances, Å": {"C": [2.03, 2.04, 2.63], "Mo": [2.51, 2.58]}, "guest's Bader charge, e": 0.5, "guest's Bader volume, Å³": 16.6, "guest's moment, μB": 0.31, "relaxation volume, Å³": -2.4, "atoms around the guest (x y z from it, Å)": "C 0.37 1.04 1.70; C -1.81 -0.45 -0.82; Mo -0.93 1.20 -2.00; Mo 1.63 -1.99 -0.07; C 0.43 2.43 -0.91; Mo -0.74 2.59 0.79; Mo -0.81 -2.02 -1.81; C 2.72 -0.39 -0.87; Mo 1.52 -0.46 -2.55; Mo 1.48 -0.49 2.59; C -1.99 -1.91 1.69; Mo -3.11 1.04 -0.03"}, "path": {"about": "Energies here are r²SCAN's with the quicker settings, over form A, which is the lowest with the final ones. These hops can be repeated without end, and each round advances the guest by 2.36 Å along [1 0 0] on average.", "forms": {"A": {"energy, eV": 0.0, "form": "The guest is on a site of Mo, 0.08 Å from its centre. Empty site: Mo (2.9 Å from the guest)."}, "B": {"energy, eV": 0.11, "form": "The guest is on a site of Mo, 0.05 Å from its centre. Empty site: Mo (3.0 Å from the guest)."}, "C": {"energy, eV": 0.12, "form": "The guest is on a site of Mo, 0.02 Å from its centre. Empty site: Mo (4.2 Å from the guest)."}, "D": {"energy, eV": 0.12, "form": "The guest is on a site of Mo, 0.07 Å from its centre. Empty site: Mo (3.0 Å from the guest)."}, "E": {"energy, eV": 0.13, "form": "The guest is on a site of Mo, 0.05 Å from its centre. Empty site: Mo (2.9 Å from the guest)."}, "F": {"energy, eV": 0.11, "form": "The guest is on a site of Mo, 0.04 Å from its centre. Empty site: Mo (3.1 Å from the guest)."}, "G": {"energy, eV": 0.09, "form": "The guest is on a site of Mo, 0.1 Å from its centre. Empty site: Mo (3.0 Å from the guest)."}, "H": {"energy, eV": 0.19, "form": "The guest is on a site of Mo, 0.03 Å from its centre. Empty site: Mo (4.7 Å from the guest)."}, "I": {"energy, eV": 0.12, "form": "The guest is on a site of Mo, 0.08 Å from its centre. Empty site: Mo (2.9 Å from the guest)."}, "J": {"energy, eV": 0.11, "form": "The guest is on a site of Mo, 0.07 Å from its centre. Empty site: Mo (2.9 Å from the guest)."}, "K": {"energy, eV": 0.23, "form": "The guest is on a site of Mo, 0.03 Å from its centre. Empty site: Mo (5.6 Å from the guest)."}, "L": {"energy, eV": 0.2, "form": "The guest is on a site of Mo, 0.01 Å from its centre. Empty site: Mo (4.1 Å from the guest)."}, "M": {"energy, eV": 0.12, "form": "The guest is on a site of Mo, 0.04 Å from its centre. Empty site: Mo (3.0 Å from the guest)."}}, "hops": [{"from": "A", "to": "B", "in which": "an atom of Mo moves 2.9 Å", "top, eV": 2.42}, {"from": "B", "to": "C", "in which": "an atom of Mo moves 2.82 Å", "top, eV": 2.53}, {"from": "C", "to": "D", "in which": "an atom of Mo moves 2.9 Å", "top, eV": 2.51}, {"from": "D", "to": "E", "in which": "an atom of Mo moves 3.06 Å", "top, eV": 2.7}, {"from": "E", "to": "F", "in which": "an atom of Mo moves 2.9 Å", "top, eV": 2.56}, {"from": "F", "to": "G", "in which": "an atom of Mo moves 2.86 Å", "top, eV": 2.46}, {"from": "G", "to": "H", "in which": "an atom of Mo moves 2.83 Å", "top, eV": 2.56}, {"from": "H", "to": "I", "in which": "an atom of Mo moves 2.9 Å", "top, eV": 2.53}, {"from": "I", "to": "J", "in which": "the guest moves 2.92 Å", "top, eV": 2.73}, {"from": "J", "to": "K", "in which": "an atom of Mo moves 2.83 Å", "top, eV": 2.56}, {"from": "K", "to": "L", "in which": "an atom of Mo moves 2.9 Å", "top, eV": 2.62}, {"from": "L", "to": "M", "in which": "an atom of Mo moves 2.9 Å", "top, eV": 2.6}, {"from": "M", "to": "I", "in which": "an atom of Mo moves 2.84 Å", "top, eV": 2.55}, {"from": "I", "to": "H", "in which": "an atom of Mo moves 2.9 Å", "top, eV": 2.53}, {"from": "H", "to": "G", "in which": "an atom of Mo moves 2.83 Å", "top, eV": 2.56}, {"from": "G", "to": "F", "in which": "an atom of Mo moves 2.86 Å", "top, eV": 2.46}, {"from": "F", "to": "E", "in which": "an atom of Mo moves 2.9 Å", "top, eV": 2.56}, {"from": "E", "to": "D", "in which": "an atom of Mo moves 3.06 Å", "top, eV": 2.7}, {"from": "D", "to": "C", "in which": "an atom of Mo moves 2.9 Å", "top, eV": 2.51}, {"from": "C", "to": "B", "in which": "an atom of Mo moves 2.82 Å", "top, eV": 2.53}, {"from": "B", "to": "A", "in which": "an atom of Mo moves 2.9 Å", "top, eV": 2.42}]}, "run_times": ["r²SCAN relaxation of the perfect supercell, in our DFT code (144 atoms): 133 s on 16 vCPUs (AMD EPYC).", "r²SCAN single points at the full cutoff, on the fine mesh with a search for lower electronic states, and on the coarse mesh, in our DFT code, 2 runs (143 to 144 atoms): 696 to 727 s each on 32 vCPUs (AMD EPYC).", "single points in PBEsol, RPBE, optB86b-vdW, in our DFT code, 2 runs (143 to 144 atoms): 348 to 395 s each on 8 vCPUs (AMD EPYC).", "relaxations of a reference crystal or molecule in each functional, in our DFT code, 8 runs (1 to 12 atoms): 5 to 66 s each on 8 vCPUs (AMD EPYC, Intel Xeon).", "a search for forms and paths with the learned potential PET-OMat-S 1.0, which only proposes structures (143 atoms): 1,922 s on 8 vCPUs (AMD EPYC).", "a stretch of the search for the lowest path, which is many r²SCAN relaxations and elastic bands, in our DFT code (143 atoms): 1,359 s on one H100.", "r²SCAN single points at the full cutoff, on the fine mesh with a search for lower electronic states, and on the coarse mesh, in our DFT code, 9 runs (143 to 144 atoms): 32 to 51 s each on one H100.", "single points in PBEsol, RPBE, optB86b-vdW, in our DFT code, 2 runs (143 to 144 atoms): 12 to 73 s each on one H100.", "a search for single sites' forms with the learned potential PET-OMat-S 1.0, which only proposes structures, 2 runs (143 to 144 atoms): 46 to 343 s each on 4 vCPUs (Intel Xeon).", "r²SCAN relaxations of one site, in our DFT code, 2 runs (143 to 144 atoms): 410 to 1,645 s each on 8 vCPUs (AMD EPYC, AMD EPYC 9755)."]}